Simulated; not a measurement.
{"material": "amorphous Sb₃₈As₂₂Te₄₀", "nominal_atomic_percent": {"As": 22.0, "Sb": 38.0, "Te": 40.0}, "how_its_cells_were_made": "A learned potential (a NEP) cooled 6 melts of about 100 atoms (starting temperature 1200 K) at 0.7 to 2.1 K/ps, under 0.3 GPa, and another, PET-MAD, annealed them. VASP, in r²SCAN+rVV10 without spin, then relaxed each glass's atoms and volume at 0 K. The melts were cooled under a load, which was chosen to bring six trial glasses near their measured densities. So fast a quench leaves more disorder than a real glass has, and the composition may really crystallise or unmix.", "cell": "Number 2 of 6. One cell's values scatter about the glass's.", "atoms_in_the_cell": {"As": 22, "Sb": 38, "Te": 40}, "structure": {"method": "A learned potential's quench, last relaxed in r²SCAN+rVV10 by our DFT code.", "cubic_cell_side_angstrom": 14.808, "positions_angstrom": {"As": [[14.4, 8.57, 9.92], [9.36, 8.89, 2.81], [5.6, 4.77, 11.76], [1.64, 8.84, 2.54], [13.43, 8.73, 1.77], [7.69, 10.52, 5.03], [10.91, 10.75, 3.45], [9.15, 12.37, 4.24], [10.18, 4.2, 4.3], [9.33, 1.87, 4.41], [7.84, 9.73, 1.04], [13.61, 5.41, 5.8], [11.86, 7.72, 7.66], [13.45, 6.78, 13.64], [9.88, 4.71, 6.72], [4.26, 3.25, 10.34], [8.59, 0.13, 7.17], [3.7, 13.7, 1.59], [0.09, 6.88, 2.54], [7.33, 5.06, 9.98], [2.3, 8.3, 0.26], [12.12, 5.2, 7.75]], "Sb": [[0.33, 9.17, 6.21], [2.17, 1.08, 1.36], [4.99, 6.99, 1.16], [5.95, 0.7, 14.35], [6.19, 8.62, 11.65], [4.74, 3.91, 3.62], [5.97, 11.89, 6.57], [3.67, 8.64, 8.7], [14.62, 9.15, 14.05], [9.66, 7.34, 6.18], [0.71, 5.61, 0.11], [4.19, 0.89, 6.52], [9.23, 4.83, 11.85], [3.97, 8.06, 3.68], [14.43, 11.78, 2.12], [13.92, 5.7, 11.2], [6.09, 10.77, 2.8], [10.56, 11.7, 10.42], [1.63, 11.8, 9.29], [13.23, 2.13, 8.85], [14.64, 2.06, 13.11], [1.29, 1.47, 9.36], [6.54, 2.09, 9.56], [10.2, 14.8, 10.98], [9.76, 0.99, 0.5], [3.34, 13.27, 12.16], [7.99, 12.4, 1.29], [12.33, 7.6, 4.98], [12.74, 3.51, 4.16], [7.74, 7.63, 9.35], [2.24, 12.34, 14.62], [10.58, 13.19, 6.5], [7.52, 12.99, 8.76], [4.13, 4.76, 8.11], [13.92, 10.72, 8.33], [7.62, 4.22, 0.72], [0.4, 14.46, 4.66], [10.74, 8.53, 12.99]], "Te": [[3.53, 1.14, 12.98], [1.46, 4.04, 11.87], [1.74, 3.43, 7.34], [12.46, 3.28, 11.8], [2.87, 5.74, 4.77], [7.36, 1.85, 2.66], [6.09, 14.21, 4.97], [7.15, 5.97, 2.92], [14.39, 14.64, 1.6], [2.45, 1.99, 4.06], [5.99, 7.83, 7.17], [8.08, 6.66, 13.66], [6.03, 3.2, 6.58], [12.68, 10.46, 11.81], [0.59, 13.61, 11.31], [2.53, 12.52, 3.6], [12.85, 1.31, 5.97], [13.61, 12.06, 4.83], [4.0, 10.17, 14.42], [9.81, 1.98, 8.84], [9.92, 10.69, 7.81], [11.61, 11.8, 1.15], [11.8, 0.1, 13.44], [5.03, 14.44, 9.18], [10.39, 3.76, 0.56], [8.72, 10.45, 12.1], [2.9, 10.4, 6.53], [11.03, 0.39, 2.98], [5.14, 10.73, 10.06], [1.68, 9.49, 11.26], [10.95, 6.81, 10.71], [3.95, 6.78, 11.51], [6.53, 12.86, 13.61], [14.1, 3.32, 0.82], [3.84, 4.44, 0.89], [0.82, 7.03, 8.06], [7.65, 1.8, 12.33], [12.6, 14.21, 9.46], [1.51, 14.13, 7.36], [11.15, 7.43, 1.46]]}}, "density": {"method": "The volume that VASP's r²SCAN+rVV10 gave after the learned potential's quench.", "known_error": "It was about 4% under the measured density in 32 chalcogenide glasses and films.", "g_per_cm3": 5.82}, "thermal_conductivity": {"method": "Calculated by the harmonic theory of Allen and Feldman, in r²SCAN+rVV10 without spin, by our plane-wave PAW DFT code. That relaxed the cell's atoms again at its volume, to 0.003 eV/Å, and found its force constants by perturbation theory, at 300 eV and Γ. They were interpolated to 4×4×4 wavevectors, with the long-ranged forces of the Born charges. A mode's diffusivity sums its couplings to the others by the heat flux, and we gave that sum's delta function a Gaussian's standard deviation of 0.3 meV, which is four spacings of the lower half of the modes. The modes have Bose–Einstein statistics, and the structure is frozen at every temperature. Anharmonicity, the long free paths of sound waves, any electrons' heat and a film's interfaces are left out.", "known_error": "It usually reads low, and it failed its check on changes. For about 35 chalcogenide glasses and films at room temperature, it gave a median of about 0.75 of the measured value, and 0.6 to 1.15 for eight in ten. Most bulk selenides read about 0.7, as did Ge₂Sb₂Te₅, the best-measured film, while one laboratory's films and two Te-rich glasses mostly read high. It followed the changes among bulk Ge–Ga–Se glasses, but among like tellurides it did worse than assuming none. Other temperatures are unchecked, and many such glasses soften or crystallise below 600 K.", "at_300_k_w_per_m_k": 0.156, "along_x_y_and_z_at_300_k_w_per_m_k": [0.161, 0.152, 0.155], "by_temperature_w_per_m_k": {"100 K": 0.146, "150 K": 0.152, "200 K": 0.154, "250 K": 0.156, "300 K": 0.156, "400 K": 0.157, "500 K": 0.157, "600 K": 0.157}}, "dielectric_response": {"method": "Perturbation theory in r²SCAN+rVV10 by our DFT code, on one shifted k-point, with the ions' part from the harmonic modes at Γ. One soft mode can dominate that part in a cell.", "known_error": "These weren't checked against measurements, and defect levels in a quenched cell's gap can inflate them. In 99 chalcogenide cells the electronic constant was a median 6% above that of a method in VASP, and the static one 9%. In this cell, the program warned that the k-points may be too few for this response.", "electronic_dielectric_constant": 20.5, "static_dielectric_constant": 37.8, "mean_born_charges_e": {"As": -0.25, "Sb": 2.47, "Te": -2.21}}, "notes_on_the_results": {"remarks": ["2 of the 6 melts showed Bragg peaks at first, and ended amorphous only when cooled again, faster."]}, "run_times": ["r²SCAN+rVV10 relaxation, perturbation theory with a field and Allen–Feldman sums in our DFT code (100 atoms): 3,232 s on 16 vCPUs (AMD EPYC)."]}